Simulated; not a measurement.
{"formula": "Na5Co2S4Br", "space_group": "I4mm", "property": "phonon spectrum", "method": {"name": "harmonic phonons by finite displacements in r²SCAN", "program": "The DFT code for the forces and phonopy 4.13 for the interpolation, with our own scripts for the force constants and sums", "known_error": "In our tests of r²SCAN on magnetic insulators, mostly with a U, the highest optical frequency at Γ, without any longitudinal shift, was typically 1% from the measured one and at worst 35% (17 crystals), and the entropy, which lacks the spins' part, up to 22% too low (4)."}, "notes": ["The force constants are from frozen waves at 4 distinct wavevectors, on a superlattice that is at least 12 Å across.", "The LO–TO splitting is from Born charges and ε∞ found by perturbation theory with PBEsol+U, on the crystal as relaxed in PBEsol+U, with a U of 3.32 eV on Co, so the longitudinal modes and the highest frequency are less sure than the rest.", "The optical frequencies at Γ are without the shift of the longitudinal modes.", "The sums over the modes are given whether or not the crystal survives to each temperature, and leave out anharmonicity, thermal expansion and the spins' part.", "An instability between the calculated wavevectors could be missed, as could a weak one to a uniform strain.", "The Debye temperature is that of a Debye spectrum with the same mean frequency, and can lie far from the usual one, which rests on the sound waves.", "The dispersion's lines are in the reciprocal axes of the conventional cell, and run from Γ up to the wave that doubles the primitive cell. A point with * is interpolated, which is least sure for the lowest branches, and can make a real mode imaginary. At ζ = 0 the longitudinal modes have their shift for that direction.", "Wavevectors q are in the reciprocal axes of the conventional cell. After ≡ comes the shortest equivalent one.", "The remaining notes are on the crystal's structure and ground state.", "r²SCAN can choose the wrong magnetic order, or give one to a crystal that really has none."], "caution": "The crystal's structure or ground state is in some doubt; see the notes after the results.", "values": {"has_imaginary_modes": false, "highest_frequency_cm-1": 344, "optical_frequencies_at_gamma_cm-1": [80, 80, 88, 89, 111, 129, 129, 129, 135, 135, 135, 151, 151, 152, 157, 159, 162, 171, 175, 175, 201, 201, 202, 225, 225, 263, 263, 276, 278, 299, 299, 311, 313], "highest_longitudinal_frequency_at_gamma_cm-1": 334, "frequencies_at_zone_boundary_cm-1": {"q = (1/2, 1/2, 0)": [32, 57, 64, 65, 68, 91, 110, 111, 113, 126, 131, 138, 140, 142, 143, 152, 152, 159, 159, 164, 166, 169, 182, 189, 200, 221, 227, 236, 264, 266, 276, 276, 286, 316, 324, 325], "q = (0, 0, 1) ≡ (1, 0, 0)": [33, 33, 69, 74, 98, 98, 102, 102, 105, 105, 128, 128, 139, 154, 154, 155, 159, 159, 162, 169, 169, 177, 192, 192, 203, 211, 218, 219, 268, 268, 274, 277, 301, 301, 310, 344], "q = (1/2, 0, 1/2)": [49, 55, 68, 84, 87, 90, 99, 112, 114, 118, 126, 128, 129, 136, 143, 157, 157, 161, 167, 169, 181, 184, 190, 195, 196, 200, 213, 214, 270, 272, 289, 293, 298, 298, 315, 324]}, "dispersion_cm-1": {"(ζ, 0, 0)": {"ζ = 0": [0, 0, 0, 80, 81, 88, 89, 111, 129, 129, 132, 135, 135, 138, 151, 151, 152, 157, 159, 162, 171, 175, 175, 201, 202, 220, 225, 241, 263, 263, 275, 278, 299, 311, 313, 323], "ζ = 1/2*": [35, 39, 61, 70, 78, 84, 99, 112, 114, 128, 129, 134, 139, 143, 149, 149, 157, 157, 161, 165, 174, 176, 180, 182, 213, 217, 224, 228, 265, 265, 276, 277, 300, 303, 314, 335], "ζ = 1": [33, 33, 69, 74, 98, 98, 102, 102, 105, 105, 128, 128, 139, 154, 154, 155, 159, 159, 162, 169, 169, 177, 192, 192, 203, 211, 218, 219, 268, 268, 274, 277, 301, 301, 310, 344]}, "(ζ, ζ, 0)": {"ζ = 0": [0, 0, 0, 80, 81, 88, 89, 111, 129, 129, 132, 135, 135, 138, 151, 151, 152, 157, 159, 162, 171, 175, 175, 201, 202, 220, 225, 241, 263, 263, 275, 278, 299, 311, 313, 323], "ζ = 1/4*": [28, 33, 49, 74, 76, 84, 93, 115, 117, 128, 132, 138, 140, 142, 144, 151, 155, 155, 159, 167, 167, 176, 176, 190, 201, 223, 224, 239, 263, 264, 276, 278, 291, 314, 321, 324], "ζ = 1/2": [32, 57, 64, 65, 68, 91, 110, 111, 113, 126, 131, 138, 140, 142, 143, 152, 152, 159, 159, 164, 166, 169, 182, 189, 200, 221, 227, 236, 264, 266, 276, 276, 286, 316, 324, 325]}, "(0, 0, ζ)": {"ζ = 0": [0, 0, 0, 80, 80, 88, 89, 113, 129, 129, 129, 135, 135, 146, 151, 151, 152, 157, 159, 162, 172, 175, 175, 201, 201, 202, 225, 225, 263, 263, 275, 299, 299, 310, 313, 334], "ζ = 1/2*": [53, 53, 61, 80, 80, 106, 106, 110, 110, 112, 118, 129, 129, 138, 153, 154, 154, 164, 164, 167, 187, 190, 191, 193, 193, 207, 208, 208, 269, 269, 288, 299, 299, 301, 302, 330], "ζ = 1": [33, 33, 69, 74, 98, 98, 102, 102, 105, 105, 128, 128, 139, 154, 154, 155, 159, 159, 162, 169, 169, 177, 192, 192, 203, 211, 218, 219, 268, 268, 274, 277, 301, 301, 310, 344]}}, "density_of_states": {"bin_width_cm-1": 20, "percent_of_modes": [0, 1, 5, 6, 6, 9, 11, 12, 11, 8, 7, 3, 0, 7, 7, 6, 3, 0]}, "mean_frequency_cm-1": 174, "mean_frequency_by_element_cm-1": {"Na": 156, "Co": 171, "S": 222, "Br": 76}, "debye_temperature_of_the_mean_frequency_K": 333, "widest_gap_cm-1": 22, "branch_groups": [{"branches": 28, "range_cm-1": [0, 241], "kinetic_energy_percent": {"Na": 53, "S": 21, "Co": 15, "Br": 11}}, {"branches": 8, "range_cm-1": [263, 344], "kinetic_energy_percent": {"S": 75, "Co": 22}}], "zero_point_energy_meV_per_atom": 32.3, "vibrational_free_energy_meV_per_atom": {"50 K": 32, "100 K": 28, "200 K": 9, "298 K": -20, "600 K": -153, "1000 K": -389}, "vibrational_entropy_J_per_K_mol_atoms": {"50 K": 3.5, "100 K": 11.1, "200 K": 24.2, "298 K": 33.2, "600 K": 50.0, "1000 K": 62.6}, "isochoric_heat_capacity_J_per_K_mol_atoms": {"50 K": 6.9, "100 K": 15.3, "200 K": 21.6, "298 K": 23.3, "600 K": 24.5, "1000 K": 24.8}, "isochoric_specific_heat_at_298_K_J_per_g_K": 0.634, "mean_on_site_force_constant_N_per_m": {"Na": 36, "Co": 127, "S": 106, "Br": 33}, "rms_displacement_along_one_axis_at_298_K_Å": {"Na": 0.15, "Co": 0.107, "S": 0.11, "Br": 0.159}, "rms_displacement_along_one_axis_at_0_K_Å": {"Na": 0.073, "Co": 0.047, "S": 0.055, "Br": 0.057}, "rms_displacement_by_axis_at_298_K_Å": {"Na": {"c": 0.155, "perpendicular to c": 0.148}, "Co": {"c": 0.105, "perpendicular to c": 0.108}, "S": {"c": 0.108, "perpendicular to c": 0.111}, "Br": {"c": 0.139, "perpendicular to c": 0.167}}}, "structure": {"cell": {"a": 9.079, "c": 6.223}, "sites": [["Na", "2a", 0, 0, 0], ["Na", "8c", 0.2156, 0.2156, 0.3616], ["Co", "4b", 0, 0.5, 0.3076], ["S", "8d", 0.3113, 0, 0.0577], ["Br", "2a", 0, 0, 0.5333]], "relaxed_in": "r²SCAN", "starting_structure": "a calculated one from the Open Quantum Materials Database"}, "ground_state": {"method": "r²SCAN", "program": "dft", "energy_above_hull_meV_per_atom": 0, "magnetic_order": "antiferromagnetic"}, "notes_on_the_results": {"notes": ["The zone's boundary is listed only where a wave doubles the cell. The softest mode there has 43% of its kinetic energy on Br and 38% on Na. Na moves furthest.", "The forces are those of its calculated antiferromagnetic order at 0 K.", "The remaining notes are on the crystal's structure and ground state.", "Without a U, the gap in r²SCAN of a compound with moments on an open d shell can be several times too narrow."]}, "run_times": {"this_property": ["r²SCAN single point, 54 runs (spin-polarised): from 17 s (12 atoms, 128 k-points) to 54 s (24 atoms, 64 k-points) on 16 vCPUs (AMD EPYC), summing to 35 min.", "PBEsol+U single point, 5 runs (12 atoms, spin-polarised): from 9 s (3×3×3 k-mesh, light settings) to 34 s (160 k-points) on 4 vCPUs (AMD EPYC), summing to 77 s.", "PBEsol+U search for the lowest filling of the orbitals, 2 runs (12 atoms, 3×3×3 k-mesh, spin-polarised, light settings): 11 to 28 s each on 4 vCPUs (AMD EPYC).", "PBEsol+U relaxation (12 atoms, 32 k-points, spin-polarised, 5 steps): 24 s on 4 vCPUs (AMD EPYC).", "PBEsol+U single point with band energies (12 atoms, 160 k-points, bands at 51 k-points, spin-polarised): 14 s on 16 vCPUs (AMD EPYC).", "PBEsol+U single point with band energies, 2 runs (12 atoms, 160 k-points, spin-polarised): 35 s (bands at 17 k-points) and 39 s (bands at 26 k-points) on 4 vCPUs (AMD EPYC).", "PBEsol+U DFPT permittivity and Born charges with their ground state (12 atoms, 81 k-points, further k-points of its own for the field's response, spin-polarised): 48 s on 16 vCPUs (AMD EPYC).", "phonopy, phonon spectrum and thermal properties from given force constants (12 atoms): 4 s on 4 vCPUs (AMD EPYC).", "phonopy, phonon density of states from given force constants (12 atoms): 2 s on 4 vCPUs (AMD EPYC).", "phonopy, phonon dispersion from given force constants (12 atoms): 1 s on 4 vCPUs (AMD EPYC).", "Together these used 9.9 vCPU-hours."]}}